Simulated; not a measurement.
{"formula": "NaYbCu2F8", "space_group": "I422", "property": "refractive index and optical absorption", "method": {"name": "r²SCAN by independent particles, moved to HSE06's gap, without excitons, local fields, phonons or spin–orbit coupling", "program": "dft", "known_error": "We have no test on compounds of ytterbium, and in our tests on 54 other crystals with direct gaps over 1.2 eV, it missed the refractive index measured below the gap by 3% on average."}, "notes": ["Spin–orbit coupling, which is left out, splits a partly filled f shell, and may change the gap and this spectrum markedly.", "The onsets share the error of HSE06's gap. In our tests on 44 magnetic insulators of 3d metals, HSE06 missed the measured gap, mostly an edge of absorption, by 0.7 eV on average, and was usually too wide.", "Coordinates of k are in the reciprocal axes of the conventional cell.", "The remaining notes are on the crystal's structure and ground state.", "r²SCAN binds trivalent Yb too weakly, by about 0.6 eV for each Yb atom beyond its usual error, and divalent YbCl₂ by 0.4, in our tests against measurement. It also puts Yb's filled 4f levels too high, which narrows the gap of a compound of divalent Yb or closes it.", "Beside the open 4f shell of trivalent Ce, Eu or Yb, the gap in r²SCAN usually opens at the 4f levels, and was 4 to 8 times too narrow in our tests on five oxides.", "r²SCAN can choose the wrong magnetic order, or give one to a crystal that really has none."], "caution": "Some of these results are doubtful; see the notes after them.", "structure": {"cell": {"a": 5.322, "c": 10.172}, "sites": [["Na", "2a", 0, 0, 0], ["Yb", "2b", 0, 0, 0.5], ["Cu", "4d", 0, 0.5, 0.25], ["F", "16k", 0.1703, 0.3077, 0.6211]], "relaxed_in": "r²SCAN", "starting_structure": "a calculated one from the Alexandria database"}, "values": {"refractive_index_at_long_wavelengths": 1.49, "electronic_permittivity": 2.21, "refractive_index_at_589_nm": 1.5, "refractive_index_at_589_nm_by_polarisation": {"across c": 1.49, "along c": 1.52}, "birefringence_at_long_wavelengths": 0.027, "birefringence_at_589_nm": 0.029, "abbe_number": 81, "onset_of_direct_absorption_at_1_per_μm_eV": 5.5, "onset_above_band_gap_eV": 0.27, "onset_of_direct_absorption_at_10_per_μm_eV": 5.52, "direct_absorption_at_589_nm_per_μm": 0, "efficiency_of_an_ideal_solar_cell_0.5_μm_thick_by_direct_absorption_percent": 0.0}, "ground_state": {"method": "r²SCAN", "program": "dft", "energy_above_hull_meV_per_atom": 0, "magnetic_order": "ferrimagnetic"}, "notes_on_the_results": {"notes": ["The shift to HSE06's gap, of 4.37 eV, is probably set by d or f levels. It would then be false for the other transitions, and this spectrum far from the real one.", "Every transition is moved up by 4.37 eV, which makes the least direct gap 5.50 eV, as in HSE06. The band gap in HSE06 is 5.23 eV, and without a phonon or the flip of a spin nothing is absorbed between the two.", "The transition across r²SCAN's least direct gap, at the zone-boundary point k = (0.5, 0.5, 0), is forbidden or nearly so: its Kane energy 2|p|²/m is under 0.01 eV. No transition at that point up to 3.0 eV higher has a mean Kane energy of 1 eV. But absorption is strong just above that gap, so the transition across the least direct gap doesn't describe the edge.", "Up to 13 eV, the mean ε₂, smoothed by 0.1 eV, has peaks of 0.29 at 8.1 eV, 0.91 at 9.2 eV, 1.1 at 9.7 eV and 0.94 at 10.8 eV.", "The shift exceeds the gap that it corrects, so the strength of the absorption near the edge is uncertain. Where that absorption is strong, the index is uncertain too, even at long wavelengths. In a magnet one shift for all transitions is crude, and those within an ion's own shell, which colour many such crystals, are missing. r²SCAN misplaces the f levels of Yb, so the transitions from or to them are unreliable."]}, "run_times": {"this_property": ["HSE06 single point with band energies (12 atoms, 75 k-points, bands at 6 k-points, spin-polarised): 80 s on 16 vCPUs (AMD EPYC).", "r²SCAN single point with independent-particle optics, 2 runs (12 atoms, 256 k-points, spin-polarised): 55 s (1 k-point for the optics, 21 empty bands) and 3.5 min (39 empty bands, k·p interpolation between the k-points) on 4 vCPUs (AMD EPYC).", "Together these used 39 vCPU-minutes."]}}